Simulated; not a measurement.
{"series": "surface segregation, as the face changes (dopant: Te; crystal: Si; cover: H)", "what_changes": "the face", "about": "These values are gathered from the members' own records, and the series may have further members that aren't given here. A pair of members is compared in the methods that have both. The methods disagree on it if two put it in opposite orders, each by more than any stated margin, and it's otherwise too close to tell if one is within that margin. Signs are counted likewise. A percentage is null where the mean size is within the margin. Agreement between methods doesn't show that they're right.", "quantities": [{"quantity": "the segregation energy from a deep layer to the lowest site in the outermost layer of the atoms that it replaces, with any cover left in place, in eV", "methods_and_checks": ["Plane-wave PAW DFT on slabs in the DFT code, with no zero-point terms. The structures were relaxed with r²SCAN+rVV10, and any other method is a single point on those. This sort of step missed our check against measurements. Against 6 measured segregation enthalpies on Si(001) and Ge(001), r²SCAN+rVV10 was off by 0.29 eV on average (53% of their mean size), and too low in 4. On the same structures the error was 0.30 eV (53%) in HSE06-D3(BJ), 0.26 eV (47%) in rev-vdW-DF2, 0.28 eV (51%) in RPBE. Of 9 differences over 0.3 eV between those cases, r²SCAN+rVV10 had the right sign in 8, and was off by 0.39 eV (72%) on average. The references are all one laboratory's, from growth that may not have reached equilibrium, and no compound was checked. RPBE has no dispersion term, so can put a state that dispersion binds, as it does a large adsorbed molecule, far too high. The methods' agreement is therefore also counted without it. "], "members": [{"member": "(001)-2×1", "note": "Its own record lists a doubt.", "r²SCAN+rVV10": -0.86, "HSE06-D3(BJ)": -0.92, "rev-vdW-DF2": -0.77, "RPBE": -0.8}, {"member": "(110)", "note": "Its own record lists a doubt.", "r²SCAN+rVV10": 0.98, "HSE06-D3(BJ)": 0.92, "rev-vdW-DF2": 0.96, "RPBE": 1.01}, {"member": "(111)", "note": "Its own record lists a doubt.", "r²SCAN+rVV10": 0.99, "HSE06-D3(BJ)": 0.98, "rev-vdW-DF2": 0.94, "RPBE": 0.99}], "agreement": {"margin": 0.03, "all methods but RPBE": {"on_each_member's_sign": {"agree": 3, "disagree": 0}, "on_each_pair's_order": {"agree": 2, "disagree": 0, "too_close_to_tell": 1}}, "all methods": {"on_each_member's_sign": {"agree": 3, "disagree": 0}, "on_each_pair's_order": {"agree": 2, "disagree": 0, "too_close_to_tell": 1}}, "HSE06-D3(BJ) against r²SCAN+rVV10": {"on_each_member's_sign": {"agree": 3, "disagree": 0}, "on_each_pair's_order": {"agree": 2, "disagree": 0, "too_close_to_tell": 1}, "mean_difference": -0.0433, "mean_absolute_difference_as_percent_of_the_mean_size": 4.6, "mean_absolute_difference_in_changes_between_members_as_percent_of_their_mean_size": 2.7}, "rev-vdW-DF2 against r²SCAN+rVV10": {"on_each_member's_sign": {"agree": 3, "disagree": 0}, "on_each_pair's_order": {"agree": 2, "disagree": 0, "too_close_to_tell": 1}, "mean_difference": 0.00667, "mean_absolute_difference_as_percent_of_the_mean_size": 5.7, "mean_absolute_difference_in_changes_between_members_as_percent_of_their_mean_size": 7.6}, "RPBE against r²SCAN+rVV10": {"on_each_member's_sign": {"agree": 3, "disagree": 0}, "on_each_pair's_order": {"agree": 2, "disagree": 0, "too_close_to_tell": 1}, "mean_difference": 0.03, "mean_absolute_difference_as_percent_of_the_mean_size": 3.2, "mean_absolute_difference_in_changes_between_members_as_percent_of_their_mean_size": 3.2}}}, {"quantity": "the segregation energy from a deep layer to the lowest site in the second outermost layer of the atoms that it replaces, with any cover left in place, in eV", "methods_and_checks": ["Plane-wave PAW DFT on slabs in the DFT code, with no zero-point terms. The structures were relaxed with r²SCAN+rVV10, and any other method is a single point on those. This sort of step missed our check against measurements. Against 6 measured segregation enthalpies on Si(001) and Ge(001), r²SCAN+rVV10 was off by 0.29 eV on average (53% of their mean size), and too low in 4. On the same structures the error was 0.30 eV (53%) in HSE06-D3(BJ), 0.26 eV (47%) in rev-vdW-DF2, 0.28 eV (51%) in RPBE. Of 9 differences over 0.3 eV between those cases, r²SCAN+rVV10 had the right sign in 8, and was off by 0.39 eV (72%) on average. The references are all one laboratory's, from growth that may not have reached equilibrium, and no compound was checked. RPBE has no dispersion term, so can put a state that dispersion binds, as it does a large adsorbed molecule, far too high. The methods' agreement is therefore also counted without it. "], "members": [{"member": "(001)-2×1", "note": "Its own record lists a doubt.", "r²SCAN+rVV10": -0.4, "HSE06-D3(BJ)": -0.39, "rev-vdW-DF2": -0.37, "RPBE": -0.38}, {"member": "(110)", "note": "Its own record lists a doubt.", "r²SCAN+rVV10": -0.17, "HSE06-D3(BJ)": -0.2, "rev-vdW-DF2": -0.22, "RPBE": -0.3}, {"member": "(111)", "note": "Its own record lists a doubt.", "r²SCAN+rVV10": -0.43, "HSE06-D3(BJ)": -0.43, "rev-vdW-DF2": -0.48, "RPBE": -0.62}], "agreement": {"margin": 0.03, "all methods but RPBE": {"on_each_member's_sign": {"agree": 3, "disagree": 0}, "on_each_pair's_order": {"agree": 2, "disagree": 0, "too_close_to_tell": 1}}, "all methods": {"on_each_member's_sign": {"agree": 3, "disagree": 0}, "on_each_pair's_order": {"agree": 2, "disagree": 0, "too_close_to_tell": 1}}, "HSE06-D3(BJ) against r²SCAN+rVV10": {"on_each_member's_sign": {"agree": 3, "disagree": 0}, "on_each_pair's_order": {"agree": 2, "disagree": 0, "too_close_to_tell": 1}, "mean_difference": -0.00667, "mean_absolute_difference_as_percent_of_the_mean_size": 4.0, "mean_absolute_difference_in_changes_between_members_as_percent_of_their_mean_size": 15.4}, "rev-vdW-DF2 against r²SCAN+rVV10": {"on_each_member's_sign": {"agree": 3, "disagree": 0}, "on_each_pair's_order": {"agree": 2, "disagree": 0, "too_close_to_tell": 1}, "mean_difference": -0.0233, "mean_absolute_difference_as_percent_of_the_mean_size": 13.0, "mean_absolute_difference_in_changes_between_members_as_percent_of_their_mean_size": 30.8}, "RPBE against r²SCAN+rVV10": {"on_each_member's_sign": {"agree": 3, "disagree": 0}, "on_each_pair's_order": {"agree": 2, "disagree": 0, "too_close_to_tell": 1}, "mean_difference": -0.1, "mean_absolute_difference_as_percent_of_the_mean_size": 34.0, "mean_absolute_difference_in_changes_between_members_as_percent_of_their_mean_size": 80.8}}}, {"quantity": "the segregation energy from a deep layer to a bare top site, whose covering atom goes to the gas as half a molecule, in eV", "methods_and_checks": ["Plane-wave PAW DFT on slabs in the DFT code, with no zero-point terms. The structures were relaxed with r²SCAN+rVV10, and any other method is a single point on those. This sort of step missed our check against measurements. Against 6 measured segregation enthalpies on Si(001) and Ge(001), r²SCAN+rVV10 was off by 0.29 eV on average (53% of their mean size), and too low in 4. On the same structures the error was 0.30 eV (53%) in HSE06-D3(BJ), 0.26 eV (47%) in rev-vdW-DF2, 0.28 eV (51%) in RPBE. Of 9 differences over 0.3 eV between those cases, r²SCAN+rVV10 had the right sign in 8, and was off by 0.39 eV (72%) on average. The references are all one laboratory's, from growth that may not have reached equilibrium, and no compound was checked. RPBE has no dispersion term, so can put a state that dispersion binds, as it does a large adsorbed molecule, far too high. The methods' agreement is therefore also counted without it. "], "members": [{"member": "(001)-2×1", "note": "Its own record lists a doubt. The program warned of one of its states in HSE06-D3(BJ).", "r²SCAN+rVV10": -1.55, "HSE06-D3(BJ)": -1.52, "rev-vdW-DF2": -1.47, "RPBE": -1.57}, {"member": "(110)", "note": "Its own record lists a doubt. The program warned of one of its states in HSE06-D3(BJ).", "r²SCAN+rVV10": -1.34, "HSE06-D3(BJ)": -1.32, "rev-vdW-DF2": -1.24, "RPBE": -1.34}, {"member": "(111)", "note": "Its own record lists a doubt.", "r²SCAN+rVV10": -1.54, "HSE06-D3(BJ)": -1.53, "rev-vdW-DF2": -1.46, "RPBE": -1.56}], "agreement": {"margin": 0.03, "all methods but RPBE": {"on_each_member's_sign": {"agree": 3, "disagree": 0}, "on_each_pair's_order": {"agree": 2, "disagree": 0, "too_close_to_tell": 1}}, "all methods": {"on_each_member's_sign": {"agree": 3, "disagree": 0}, "on_each_pair's_order": {"agree": 2, "disagree": 0, "too_close_to_tell": 1}}, "HSE06-D3(BJ) against r²SCAN+rVV10": {"on_each_member's_sign": {"agree": 3, "disagree": 0}, "on_each_pair's_order": {"agree": 2, "disagree": 0, "too_close_to_tell": 1}, "mean_difference": 0.02, "mean_absolute_difference_as_percent_of_the_mean_size": 1.4, "mean_absolute_difference_in_changes_between_members_as_percent_of_their_mean_size": 9.5}, "rev-vdW-DF2 against r²SCAN+rVV10": {"on_each_member's_sign": {"agree": 3, "disagree": 0}, "on_each_pair's_order": {"agree": 2, "disagree": 0, "too_close_to_tell": 1}, "mean_difference": 0.0867, "mean_absolute_difference_as_percent_of_the_mean_size": 5.9, "mean_absolute_difference_in_changes_between_members_as_percent_of_their_mean_size": 9.5}, "RPBE against r²SCAN+rVV10": {"on_each_member's_sign": {"agree": 3, "disagree": 0}, "on_each_pair's_order": {"agree": 2, "disagree": 0, "too_close_to_tell": 1}, "mean_difference": -0.0133, "mean_absolute_difference_as_percent_of_the_mean_size": 0.9, "mean_absolute_difference_in_changes_between_members_as_percent_of_their_mean_size": 9.5}}}]}